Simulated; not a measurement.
{"formula": "YCoGe", "space_group": "Pnma", "property": "pair of antisites", "of": {"defect": "Co and Ge on each other's sites", "charge": 0}, "method": {"name": "r²SCAN supercell, relaxed in a fixed cell", "program": "dft", "known_error": "It wasn't checked against measurement; in our tests larger cells changed it by up to 0.52 eV, and may change it by more where the two atoms aren't neighbours or leave their sites."}, "notes": ["Those differ slightly, which adds to the error of any difference between the runs, and can by itself fail a check.", "Two nearby atoms of unlike elements, from among Co, Ge and Y, were exchanged in an antiferromagnetic supercell of 48 atoms that repeats every 10.1 Å, and all atoms were relaxed in the fixed cell.", "The remaining notes are on the crystal's structure and ground state.", "A real form can lie above another if it is made at high pressure or temperature. DFT can also misrank two forms, as r²SCAN puts rutile above anatase, and hcp Co above bcc.", "r²SCAN puts the magnetic metals Cr, Fe and Co too low in energy beside many of their compounds, so one that has been made can seem unstable, most of all where that element is among its competing phases.", "A non-collinear magnetic order, of which none was calculated, may be lower.", "r²SCAN can give a metal moments that are too large, or that the real one lacks, and can choose the wrong order."], "caution": "The crystal's structure or ground state is in some doubt; see the notes after the results.", "values": {"energy_to_exchange_two_nearby_atoms_eV": 1.87}, "structure": {"cell": {"a": 6.978, "b": 4.244, "c": 7.235}, "sites": [["Y", "4c", 0.0136, 0.25, 0.2017], ["Co", "4c", 0.3448, 0.25, 0.9374], ["Ge", "4c", 0.2041, 0.25, 0.6003]], "relaxed_in": "r²SCAN", "starting_structure": "a calculated one from the Materials Project"}, "ground_state": {"method": "r²SCAN", "program": "dft", "energy_above_hull_meV_per_atom": 26, "magnetic_order": "antiferromagnetic"}, "notes_on_the_results": {"notes": ["The cheapest pair that stays exchanged is Co–Ge (2.43 Å), whose exchange takes 1.87 eV.", "The mean distance to the atoms that were nearest to each site goes from 2.51 to 2.64 Å with Ge on Co's site (3 Ge and 1 Co, which end at 2.43 to 2.76 Å) and from 2.51 to 2.41 Å with Co on Ge's site (1 Ge and 3 Co).", "The exchanged atoms' moments: Co +1.8 μB, against −1.4 on its own site. Each is counted in a sphere whose size follows the atom's shortest bond, so part of a change can come from that. It has a net moment of 3.34 μB.", "A learned potential (PET-OMat) gave DFT its first guesses, and found no other low minimum by pushing the atoms around this pair, leaving aside any in which it goes back. Also relaxed: Co–Ge (2.63 Å), 0.27 eV higher; Co–Ge (2.47 Å), 0.33 eV higher; Co–Ge (2.52 Å), 0.36 eV higher. That comparison is only on the relaxation's coarser k-points. Co–Y (2.89 Å) and Co–Y (2.90 Å) don't count, since on relaxing one of the two atoms goes back to its own site. Further pairs were relaxed only with that potential, which puts Ge–Y (2.96 Å), Co–Y (3.00 Å), Ge–Y (3.07 Å) and 3 more higher, though it can misrank them.", "The remaining notes are on the crystal's structure and ground state.", "Another structure of this formula, one built by analogy with a form of CeCoGe, in space group P4/nmm, lies 19 meV per atom below the crystal.", "In its magnetic order, a distortion strains the crystal by up to 0.4% and shifts atoms by up to 0.02 Å, which is averaged out in the structure that is given."]}, "run_times": {"this_property": ["The learned potential PET-OMat, relaxations of a supercell with an antisite pair (48 atoms, 12 defect positions): 48 s on 16 vCPUs (AMD EPYC).", "r²SCAN relaxation in a fixed cell, 3 runs (48 atoms, 16 k-points, spin-polarised, 6 steps): 7 to 8 s each on one H100 GPU, summing to 24 s.", "r²SCAN relaxation in a fixed cell, 5 runs (48 atoms, 16 k-points, spin-polarised): from 1.7 min (4 steps) to 7.9 min (17 steps) on 16 vCPUs, summing to 20 min.", "r²SCAN single point, 4 runs (spin-polarised): from 1.9 min (24 atoms, 32 k-points) to 7.0 min (48 atoms, 16 k-points) on 4 vCPUs, summing to 18 min.", "r²SCAN single point (48 atoms, 16 k-points, spin-polarised): 55 s on 16 vCPUs (AMD EPYC 9R45).", "r²SCAN single point, 2 runs (spin-polarised): 6 s (24 atoms, 336 k-points) and 17 s (48 atoms, 168 k-points) on one H100 GPU.", "r²SCAN single point (48 atoms, 16 k-points, spin-polarised): 2.8 min on 32 vCPUs (AMD EPYC).", "r²SCAN single point (48 atoms, 16 k-points, spin-polarised): 2.9 min on one H100 GPU.", "r²SCAN relaxation in a fixed cell, with its SCF unconverged (48 atoms, 16 k-points, spin-polarised, 11 steps): 3.7 min on one H100 GPU.", "r²SCAN relaxation in a fixed cell (48 atoms, 16 k-points, spin-polarised, 20 steps): 2.1 h on 32 vCPUs (AMD EPYC).", "Together these used 75 vCPU-hours and 7.3 min of an H100.", "Its runs, timed or not, include those on the perfect crystal."]}}